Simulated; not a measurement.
{"formula": "Fe3Co", "space_group": "P2_1/m", "property": "magnetocrystalline anisotropy and orbital moments", "method": {"name": "r²SCAN with spin–orbit coupling, in the projected form, by second variation, summed by tetrahedra, without the spins' canting", "program": "dft", "known_error": "On 20 ferromagnetic metals in our tests, given their measured structures and orders, it had the measured easy direction for 16 and the anisotropy constant within a factor of two for 10, but another order can reverse its sign. r²SCAN has no unique form for spins that can tilt. On 60 random magnets with small cells, in the DFT code but with smearing, older PAW data and coarser k-meshes, the spin–orbit part in its multicollinear form, which we trust less, differed from the projected form's by a median of 21%, and had the other sign for 6."}, "notes": ["The anisotropy field is 2K/M, the magnetic hardness is √(K/μ₀M²), and the bound on the energy product is for a coercivity as large as that field.", "The anisotropy is for 0 K, and includes the dipolar energy. We haven't tested the orbital moments against measurements.", "An element's sites are numbered as they come in the structure.", "The remaining notes are on the crystal's structure and ground state.", "r²SCAN puts the magnetic metals Cr, Fe and Co too low in energy beside many of their compounds, so one that has been made can seem unstable, most of all where that element is among its competing phases.", "r²SCAN can give a metal moments that are too large, or that the real one lacks, and can choose the wrong order."], "caution": "The crystal's structure or ground state is in some doubt; see the notes after the results.", "structure": {"cell": {"a": 2.468, "b": 4.012, "c": 9.324, "beta": 94.78}, "sites": [["Fe", "2e", 0.0599, 0.25, 0.1892], ["Fe", "2e", 0.3107, 0.25, 0.9362], ["Fe", "2e", 0.5516, 0.25, 0.6832], ["Co", "2e", 0.8134, 0.25, 0.4372]], "relaxed_in": "r²SCAN", "starting_structure": "a calculated one from the Alexandria database"}, "values": {"anisotropy_constant_MJ_per_m3": 0.21, "anisotropy_energy_meV_per_magnetic_atom": 0.015, "easy_axis": "[3 0 −4]", "hard_axis": "b", "direction_is_clear_of_the_k_point_error": true, "anisotropy_field_T": 0.21, "magnetic_hardness_parameter": 0.2, "bound_on_the_energy_product_kJ_per_m3": 379, "spin_magnetisation_T": 2.49, "orbital_moments_μB": {"spins along [3 0 −4]": {"Fe1": 0.051, "Fe2": 0.049, "Fe3": 0.05, "Co": 0.077}, "spins along [1 0 0.07]": {"Fe1": 0.049, "Fe2": 0.049, "Fe3": 0.048, "Co": 0.073}}}, "measured": ["Measured on Fe3Co (phase not stated): saturation magnetisation 2.504 T (298 K)."], "ground_state": {"method": "r²SCAN", "program": "dft", "energy_above_hull_meV_per_atom": 52, "magnetic_order": "ferromagnetic"}, "notes_on_the_results": {"notes": ["Spin–orbit coupling is added to the collinear state by second variation. In r²SCAN the spin moments within atomic spheres are Fe1 2.79, Fe2 2.76, Fe3 2.83, Co 2.03 μB. The magnetic atoms are taken to be those of Fe1, Fe2, Fe3 and Co.", "The easiest direction is [3 0 −4]. Spins along [1 0 0.07] cost 0.0148 meV per magnetic atom more, and along b, the hardest, 0.0204. The barrier between the first two is K = 0.207 MJ/m³, to within about 0.028 from the k-points and how they are summed.", "In meV per magnetic atom, the energy along [1 0 0.07] less that along [3 0 −4] is made of +0.0125 from spin–orbit coupling in second variation with smearing, +0.0040 from removing the smearing and −0.0017 from the dipolar fields between the atoms (without a sample's shape). Half the change in each element's spin–orbit energy is Fe +0.0191, Co −0.0071. That splits what two elements cause together equally between them, and would add up to the first part if second order were exact.", "Orbital moments are means over a site's atoms, projected on orthogonalised (Löwdin) atomic orbitals, in second variation, and positive where parallel to the atom's spin.", "The dipolar part is summed over the spin density of the run without spin–orbit coupling. It leaves out each atom's field on itself, taking an atom to be all the points that lie nearest to it.", "In its projected form, r²SCAN sees the spin density only along the direction that is being tested, so a tilt of the spins away from that direction has no exchange field. Symmetry lets the spins cant when they lie along some of these directions. The projected form leaves out the energy of that canting, which can exceed the whole anisotropy, and reverse its sign.", "The finest k-mesh has 4,320 points. The directions' energies are summed on it by tetrahedra, which have no smearing but converge more slowly with the k-mesh. The density, the spin and orbital moments and the elements' shares have a Gaussian smearing of 0.1 eV. The PAW data and the cutoff, of 561 eV, are the defaults of the DFT code.", "The remaining notes are on the crystal's structure and ground state.", "Another structure of this formula, one from the Materials Project in space group P4/mmm, lies 47 meV per atom below the crystal."]}, "run_times": {"this_property": ["r²SCAN single point (8 atoms, 540 k-points, spin-polarised): 20 s on 8 vCPUs (Intel Xeon).", "NumPy and SciPy, dipolar sum over the spin density: 2 s on 8 vCPUs (Intel Xeon).", "r²SCAN single point with force-theorem magnetic anisotropy, continued from the converged state (8 atoms, 540 k-points, 4,320-point k-mesh for the non-self-consistent bands, spin-polarised): 4.2 min on 8 vCPUs (Intel Xeon).", "Together these used 36 vCPU-minutes."]}}